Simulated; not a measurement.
{"formula": "KF", "space_group": "Fm-3m", "property": "sound speeds, the Debye temperature, and rough estimates of the thermal conductivity", "method": {"name": "Christoffel's equation for sound, starting from the crystal as relaxed in LDA", "program": "dft", "run_in": "LDA", "by_quantity": ["Debye temperature, longitudinal speed of sound, transverse speed of sound: LDA, from the elastic constants"], "in_general": "The elastic constants, from strained cells in the ground state's own method, give the speeds and the Debye temperature. Cahill's model gives the conductivity of a glass, and Slack's formula a rough one for the crystal, with no scattering calculated and the anharmonicity guessed from Poisson's ratio. In our test on 51 measured crystals, with r²SCAN's elastic constants, Slack's was typically off by a factor of 2.6, either way. The ground state's own program gives the stresses. Our own scripts fit the elastic constants to them, and apply the published formulas."}, "structure": {"cell": {"a": 5.163}, "sites": [["K", "4a", 0, 0, 0], ["F", "4b", 0.5, 0.5, 0.5]], "relaxed_in": "LDA", "starting_structure": "a measured one from the Crystallography Open Database"}, "values": {"longitudinal_sound_speed_of_a_polycrystal_in_km/s": 5.06, "shear_sound_speed_of_a_polycrystal_in_km/s": 2.75, "Debye_mean_of_the_sound_speeds_in_km/s": 2.98, "highest_sound_speed_in_any_direction_in_km/s": 5.86, "lowest_sound_speed_in_any_direction_in_km/s": 2.2, "acoustic_impedance_of_a_polycrystal_in_MRayl": 14.2, "Debye_temperature_from_the_elastic_constants_in_K": 344, "least_lattice_thermal_conductivity_at_300_K_by_Cahill's_model_in_W/(m_K)": 0.8, "lattice_thermal_conductivity_at_300_K_by_Slack's_formula_in_W/(m_K)": 6.7}, "notes_on_the_results": {"notes": ["Sound, from the elastic constants by the DFT code's LDA: in a polycrystal 5.06 km/s lengthwise and 2.75 in shear, from a bulk modulus of 43.7 GPa, a shear modulus of 21.2 GPa and a density of 2.80 g/cm³. Its acoustic impedance is 14.2 MRayl.", "The three waves' speeds in km/s are 5.86, 2.20 and 2.20 along a. Over all directions they range from 2.20 to 5.86.", "Debye temperature: 344 K, from a mean speed of 2.98 km/s, which is over the single crystal's directions and weights the slowest waves most.", "Cahill's model gives 0.80 W/(m K) at 300 K for the conductivity that its lattice would have as a glass, which is roughly the least that it could have.", "Slack's formula gives 6.7 W/(m K) at 300 K, for 2 atoms in the primitive cell and a Grüneisen parameter of 1.72, which is only guessed from Poisson's ratio, 0.29. No scattering of phonons was calculated."]}, "run_times": {"this_calculation": ["LDA relaxation in a fixed cell for the elastic constants, 2 runs (2 atoms, 8×8×8 k-mesh, 1 step): 1 s each on 4 vCPUs (Intel Xeon)."]}}